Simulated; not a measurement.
{"series": "MoSSe (Se–Mo–S from the bottom) on one layer, antiparallel, on a common lattice", "what_changes": "the lower layer", "about": "These values are gathered from the members' own records, and the series may have further members that aren't given here. A pair of members is compared in the methods that have both. The methods disagree on it if two put it in opposite orders, each by more than any stated margin, and it's otherwise too close to tell if one is within that margin. Signs are counted likewise. A percentage is null where the mean size is within the margin. Agreement between methods doesn't show that they're right.", "quantities": [{"quantity": "the barrier to sliding out of the lower hollow, in meV per cell"}, {"quantity": "the binding energy, in meV/Å²"}, {"quantity": "the spacing in the lower hollow, in Å", "methods_and_checks": ["Plane-wave PAW DFT in VASP, for free-standing layers with static nuclei, each in its method's own structure. Any values in HSE06 or the RPA are instead single points on the r²SCAN+rVV10 structures. Each layer's type of structure is assumed, and it may never have been made in that form. r²SCAN+rVV10's steps are 10% off measured ones in bilayers and 20% in thicker stacks, for BN and dichalcogenides. It puts MoS₂'s above those of WS₂, MoSe₂ and WSe₂, where the one study of all four puts it lowest. Barriers, binding energies and gaps weren't checked against measurements, and the one wall's width that was is 51% too large. "], "members": [{"member": "MoSSe (S–Mo–Se from the bottom)", "r²SCAN+rVV10": 3.287, "LDA": 3.072}, {"member": "MoSe₂", "r²SCAN+rVV10": 3.271, "LDA": 3.059}, {"member": "WSe₂", "r²SCAN+rVV10": 3.279, "LDA": 3.066}], "agreement": {"margin": 0.005, "all methods": {"on_each_member's_sign": {"agree": 3, "disagree": 0}, "on_each_pair's_order": {"agree": 2, "disagree": 0, "too_close_to_tell": 1}}, "LDA against r²SCAN+rVV10": {"on_each_member's_sign": {"agree": 3, "disagree": 0}, "on_each_pair's_order": {"agree": 3, "disagree": 0}, "mean_difference": -0.213, "mean_absolute_difference_as_percent_of_the_mean_size": 6.5, "mean_absolute_difference_in_changes_between_members_as_percent_of_their_mean_size": 18.8}}}, {"quantity": "the gap in the hollow that is lower in r²SCAN+rVV10, in eV", "methods_and_checks": ["Plane-wave PAW DFT in VASP, for free-standing layers with static nuclei, each in its method's own structure. Any values in HSE06 or the RPA are instead single points on the r²SCAN+rVV10 structures. Each layer's type of structure is assumed, and it may never have been made in that form. r²SCAN+rVV10's steps are 10% off measured ones in bilayers and 20% in thicker stacks, for BN and dichalcogenides. It puts MoS₂'s above those of WS₂, MoSe₂ and WSe₂, where the one study of all four puts it lowest. Barriers, binding energies and gaps weren't checked against measurements, and the one wall's width that was is 51% too large. "], "members": [{"member": "MoSSe (S–Mo–Se from the bottom)", "r²SCAN+rVV10": 1.415, "LDA": 1.223, "HSE06": 1.86}, {"member": "MoSe₂", "r²SCAN+rVV10": 1.309, "LDA": 1.12, "HSE06": 1.7}, {"member": "WSe₂", "r²SCAN+rVV10": 1.275, "LDA": 1.218, "HSE06": 1.652}], "agreement": {"margin": 0.02, "all methods": {"on_each_member's_sign": {"agree": 3, "disagree": 0}, "on_each_pair's_order": {"agree": 1, "disagree": 1, "too_close_to_tell": 1}}, "LDA against r²SCAN+rVV10": {"on_each_member's_sign": {"agree": 3, "disagree": 0}, "on_each_pair's_order": {"agree": 1, "disagree": 1, "too_close_to_tell": 1}, "mean_difference": -0.146, "mean_absolute_difference_as_percent_of_the_mean_size": 11.0, "mean_absolute_difference_in_changes_between_members_as_percent_of_their_mean_size": 96.4}, "HSE06 against r²SCAN+rVV10": {"on_each_member's_sign": {"agree": 3, "disagree": 0}, "on_each_pair's_order": {"agree": 3, "disagree": 0}, "mean_difference": 0.404, "mean_absolute_difference_as_percent_of_the_mean_size": 30.3, "mean_absolute_difference_in_changes_between_members_as_percent_of_their_mean_size": 48.6}}}, {"quantity": "the size of the change in the potential's step between the two hollow stackings, in mV", "methods_and_checks": ["Plane-wave PAW DFT in VASP, for free-standing layers with static nuclei, each in its method's own structure. Any values in HSE06 or the RPA are instead single points on the r²SCAN+rVV10 structures. Each layer's type of structure is assumed, and it may never have been made in that form. r²SCAN+rVV10's steps are 10% off measured ones in bilayers and 20% in thicker stacks, for BN and dichalcogenides. It puts MoS₂'s above those of WS₂, MoSe₂ and WSe₂, where the one study of all four puts it lowest. Barriers, binding energies and gaps weren't checked against measurements, and the one wall's width that was is 51% too large. "], "members": [{"member": "MoSe₂", "r²SCAN+rVV10": 7.3, "LDA": 9.7, "HSE06-D3(BJ)": 5.8}, {"member": "WSe₂", "r²SCAN+rVV10": 9.3, "LDA": 14.8, "HSE06-D3(BJ)": 7.9}], "agreement": {"margin": 1.0, "all methods": {"on_each_member's_sign": {"agree": 2, "disagree": 0}, "on_each_pair's_order": {"agree": 1, "disagree": 0}}, "LDA against r²SCAN+rVV10": {"on_each_member's_sign": {"agree": 2, "disagree": 0}, "on_each_pair's_order": {"agree": 1, "disagree": 0}, "mean_difference": 3.95, "mean_absolute_difference_as_percent_of_the_mean_size": 47.6, "mean_absolute_difference_in_changes_between_members_as_percent_of_their_mean_size": 155.0}, "HSE06-D3(BJ) against r²SCAN+rVV10": {"on_each_member's_sign": {"agree": 2, "disagree": 0}, "on_each_pair's_order": {"agree": 1, "disagree": 0}, "mean_difference": -1.45, "mean_absolute_difference_as_percent_of_the_mean_size": 17.5, "mean_absolute_difference_in_changes_between_members_as_percent_of_their_mean_size": 5.0}}}]}